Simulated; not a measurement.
{"formula": "Ga2O3", "space_group": "R-3c", "property": "a dopant's or impurity's charge states, levels and formation energy", "of": {"defect": "Mo on Ga's site"}, "series": ["Guests on Ga's site in Ga2O3 (R-3c)", "Mo on Ga's site in different crystals"], "results": {"r²SCAN": {"method": {"name": "r²SCAN supercell at one k-point, searched from several starting structures in PBEsol, corrected for its size, and set against HSE06's band edges", "program": "VASP 6.6.1 for the supercells and the alignment of the band edges, and our DFT code for the host's permittivities, gap in HSE06 and competing phases, with our own scripts for the search, the relaxations and the size correction", "known_error": "As it's run here, against 33 measured levels of 4d and 5d metals on a site (21 in Si or Ge), this method was 0.18 eV off on average, or 14% of the gap (35% at worst), and mostly too high, where guessing mid-gap is 26% off. Any that it didn't find in the gap (5) count as at its edge. That passed our mark. The tests of the method as it's run here weren't blind: the calculation, and our rules for which values count, were refined after results on those cases had been seen, though nothing was fitted to them. Formation energies were checked only for 8 interstitial 3d metals in Si, and were 0.43 eV (16%) from measured ones on average, and mostly too low.", "formation_energies": "They are VASP's, and aren't shifted to our DFT code's, since no repeat in that code gave one. Only one of the host's elements is set by our DFT code's formation energy of the host. VASP's PAW files here are lighter, and on 247 binary compounds such files' formation energies differed from our DFT code's by 2% on average, but by up to 0.6 eV an ion in oxides."}, "values": {"stable_charges": null, "transition_levels": null, "formation_energy_with_fermi_level_at_valence_band_top_eV": null, "formation_energy_with_fermi_level_in_mid_gap_eV": null}}, "HSE06": {"method": {"name": "HSE06 supercell at one k-point, with the atoms relaxed from where r²SCAN left them after a search in PBEsol, and corrected for its size", "program": "Our DFT code, after the semilocal runs in VASP 6.6.1, with our own scripts for the search, the relaxations and the size correction", "known_error": "As it's run here, against 33 measured levels of 4d and 5d metals on a site (21 in Si or Ge), this method was 0.12 eV off on average, or 10% of the gap (32% at worst), and mostly too high, where guessing mid-gap is 26% off. Any that it didn't find in the gap (6) count as at its edge. That passed our mark. The tests of the method as it's run here weren't blind: the calculation, and our rules for which values count, were refined after results on those cases had been seen, though nothing was fitted to them."}, "values": {"stable_charges": null, "transition_levels": null}}, "DD-RSH-CAM": {"method": {"name": "DD-RSH-CAM supercell at one k-point, with the atoms relaxed from where r²SCAN left them after a search in PBEsol, and corrected for its size", "program": "Our DFT code, after the semilocal runs in VASP 6.6.1, with our own scripts for the search, the relaxations and the size correction", "known_error": "As it's run here, against 31 measured levels of 4d and 5d metals on a site (21 in Si or Ge), this method was 0.17 eV off on average, or 13% of the gap (32% at worst), and mostly too high, where guessing mid-gap is 25% off. Any that it didn't find in the gap (6) count as at its edge. That passed our mark. It gave no value for 2 more. The tests of the method as it's run here weren't blind: the calculation, and our rules for which values count, were refined after results on those cases had been seen, though nothing was fitted to them."}, "values": {"stable_charges": null, "transition_levels": null}}}, "agreement": "No functional gave this defect settled charges or levels, so there are none to compare. At a charge of 0 their spins differ, with a net moment of 1 μB in r²SCAN, 3 μB in HSE06 and 3 μB in DD-RSH-CAM.", "explaining_quantities": {"about": "These are for the first supercell, and the charges that came out stable, except those whose energy is only an estimate. Each functional relaxes from the last one's structure, and stops once it's predicted to gain under 8 meV more (16 in r²SCAN, after its first step), so distances may be a few hundredths of an Å off its own minimum, or still the last one's. One k-point can split bonds that should be equal, by as much as 6% for a soft centre in a narrow gap, and so a splitting of that size doesn't show a real distortion. A guest's move off its site may be false too. Orbitals are Kohn–Sham ones at the supercell's one k-point, which misses the band edges, and count from that functional's own valence-band top with no correction for the cell's charge, so they aren't transition levels. The nearest atoms needn't all be bonded.", "host_band_edges_on_r²SCAN's_structure_with_the_mean_potentials_aligned": {"r²SCAN": {"valence_band_top_eV": 0.0, "conduction_band_bottom_eV": 3.54}, "HSE06": {"valence_band_top_eV": -0.8, "conduction_band_bottom_eV": 3.83}}, "r²SCAN": {"moments_and_shares": "within VASP's atomic spheres", "nearest_atoms_of_the_replaced_atom_Å": {"O": [1.93, 1.93, 1.93, 2.07, 2.07, 2.07]}, "by_charge": {"+3": {"is_settled": false, "nearest_atoms_Å": {"O": [1.82, 1.82, 1.82, 2.04, 2.04, 2.05]}, "guest_off_its_site_Å": 0.04, "largest_move_of_a_host_atom_Å": 0.16, "the_cell's_moment_μB": 0, "highest_filled_orbital": {"eV": -0.19, "percent_on_the_guest": 0}, "lowest_empty_orbital": {"eV": 2.41, "percent_on_the_guest": 69}}, "+2": {"is_settled": false, "nearest_atoms_Å": {"O": [1.82, 1.93, 1.96, 2.03, 2.06, 2.07]}, "guest_off_its_site_Å": 0.06, "largest_move_of_a_host_atom_Å": 0.14, "the_cell's_moment_μB": 1, "moment_on_the_guest_μB": 0.84, "highest_filled_orbital": {"eV": 1.79, "percent_on_the_guest": 69}, "lowest_empty_orbital": {"eV": 2.54, "percent_on_the_guest": 72}}, "+1": {"is_settled": false, "nearest_atoms_Å": {"O": [1.97, 1.99, 2.0, 2.07, 2.08, 2.08]}, "guest_off_its_site_Å": 0.05, "largest_move_of_a_host_atom_Å": 0.1, "the_cell's_moment_μB": 2, "moment_on_the_guest_μB": 1.68, "highest_filled_orbital": {"eV": 2.13, "percent_on_the_guest": 73}, "lowest_empty_orbital": {"eV": 2.84, "percent_on_the_guest": 77}}, "0": {"is_settled": false, "nearest_atoms_Å": {"O": [2.06, 2.07, 2.07, 2.12, 2.12, 2.12]}, "guest_off_its_site_Å": 0.05, "largest_move_of_a_host_atom_Å": 0.12, "the_cell's_moment_μB": 1, "moment_on_the_guest_μB": 0.86, "highest_filled_orbital": {"eV": 3.5, "percent_on_the_guest": 82}, "lowest_empty_orbital": {"eV": 4.72, "percent_on_the_guest": 44}}}}, "HSE06": {"moments_and_shares": "Hirshfeld's and Voronoi's, in our DFT code", "nearest_atoms_of_the_replaced_atom_Å": {"O": [1.93, 1.93, 1.93, 2.07, 2.07, 2.07]}, "by_charge": {"+3": {"is_settled": false, "nearest_atoms_Å": {"O": [1.79, 1.79, 1.79, 2.03, 2.04, 2.04]}, "guest_off_its_site_Å": 0.04, "largest_move_of_a_host_atom_Å": 0.19, "the_cell's_moment_μB": 0, "highest_filled_orbital": {"eV": -0.2, "percent_on_the_guest": 0}, "lowest_empty_orbital": {"eV": 3.66, "percent_on_the_guest": 56}}, "+2": {"is_settled": false, "nearest_atoms_Å": {"O": [1.79, 1.91, 1.94, 2.02, 2.05, 2.06]}, "guest_off_its_site_Å": 0.07, "largest_move_of_a_host_atom_Å": 0.16, "the_cell's_moment_μB": 1, "moment_on_the_guest_μB": 0.78, "highest_filled_orbital": {"eV": 1.67, "percent_on_the_guest": 55}, "lowest_empty_orbital": {"eV": 3.88, "percent_on_the_guest": 59}}, "+1": {"is_settled": false, "nearest_atoms_Å": {"O": [1.95, 1.98, 1.99, 2.05, 2.06, 2.07]}, "guest_off_its_site_Å": 0.06, "largest_move_of_a_host_atom_Å": 0.12, "the_cell's_moment_μB": 2, "moment_on_the_guest_μB": 1.57, "highest_filled_orbital": {"eV": 2.08, "percent_on_the_guest": 60}, "lowest_empty_orbital": {"eV": 4.25, "percent_on_the_guest": 66}}, "0": {"is_settled": false, "nearest_atoms_Å": {"O": [2.06, 2.06, 2.07, 2.1, 2.1, 2.1]}, "guest_off_its_site_Å": 0.06, "largest_move_of_a_host_atom_Å": 0.11, "the_cell's_moment_μB": 3, "moment_on_the_guest_μB": 2.4, "highest_filled_orbital": {"eV": 2.83, "percent_on_the_guest": 67}, "lowest_empty_orbital": {"eV": 5.88, "percent_on_the_guest": 0}}}}, "DD-RSH-CAM": {"moments_and_shares": "Hirshfeld's and Voronoi's, in our DFT code", "nearest_atoms_of_the_replaced_atom_Å": {"O": [1.93, 1.93, 1.93, 2.07, 2.07, 2.07]}, "by_charge": {"+3": {"is_settled": false, "nearest_atoms_Å": {"O": [1.78, 1.78, 1.79, 2.03, 2.03, 2.03]}, "guest_off_its_site_Å": 0.03, "largest_move_of_a_host_atom_Å": 0.19, "the_cell's_moment_μB": 0, "highest_filled_orbital": {"eV": -0.21, "percent_on_the_guest": 0}, "lowest_empty_orbital": {"eV": 5.05, "percent_on_the_guest": 57}}, "+2": {"is_settled": false, "nearest_atoms_Å": {"O": [1.79, 1.91, 1.94, 2.01, 2.04, 2.05]}, "guest_off_its_site_Å": 0.06, "largest_move_of_a_host_atom_Å": 0.17, "the_cell's_moment_μB": 1, "moment_on_the_guest_μB": 0.81, "highest_filled_orbital": {"eV": 1.5, "percent_on_the_guest": 54}, "lowest_empty_orbital": {"eV": 5.26, "percent_on_the_guest": 60}}, "+1": {"is_settled": false, "nearest_atoms_Å": {"O": [1.96, 1.98, 2.0, 2.04, 2.05, 2.06]}, "guest_off_its_site_Å": 0.05, "largest_move_of_a_host_atom_Å": 0.12, "the_cell's_moment_μB": 2, "moment_on_the_guest_μB": 1.6, "highest_filled_orbital": {"eV": 1.91, "percent_on_the_guest": 58}, "lowest_empty_orbital": {"eV": 5.67, "percent_on_the_guest": 66}}, "0": {"is_settled": false, "nearest_atoms_Å": {"O": [2.07, 2.07, 2.07, 2.1, 2.1, 2.1]}, "guest_off_its_site_Å": 0.06, "largest_move_of_a_host_atom_Å": 0.12, "the_cell's_moment_μB": 3, "moment_on_the_guest_μB": 2.45, "highest_filled_orbital": {"eV": 2.71, "percent_on_the_guest": 67}, "lowest_empty_orbital": {"eV": 7.21, "percent_on_the_guest": 1}}}}}, "structure": {"host": {"relaxed_in": "r²SCAN", "relaxed_by": "our DFT code", "cell": {"a": 4.986, "c": 13.444}, "sites": [["Ga", "12c", 0, 0, 0.1446], ["O", "18e", 0.3036, 0, 0.25]], "starting_structure": "a measured one from the Crystallography Open Database"}, "defect_in_r²SCAN": {"supercell_vectors_Å": [[-4.986, -8.635, 0.0], [-9.971, 0.0, 0.0], [-4.986, -2.878, -8.962]], "the_16_nearest_atoms_from_the_guest_by_charge_Å": {"+3, not settled": [["O", 0.79, -1.42, -0.82], ["O", 0.83, 1.39, -0.82], ["O", -1.62, 0.04, -0.82], ["O", 1.5, 0.04, 1.38], ["O", -0.72, -1.32, 1.38], ["O", -0.79, 1.28, 1.39], ["Ga", 0.0, 0.0, 2.96], ["Ga", 2.62, 1.47, 0.61], ["Ga", -0.04, -3.01, 0.62], ["Ga", -2.59, 1.53, 0.61], ["O", 3.23, 0.17, -0.85], ["O", -1.48, -2.88, -0.85], ["O", -1.76, 2.72, -0.85], ["Ga", 2.58, -1.42, -1.75], ["Ga", -2.52, -1.53, -1.75], ["Ga", -0.07, 2.95, -1.75]], "+2, not settled": [["O", 0.74, -1.41, -0.88], ["O", 0.89, 1.49, -0.84], ["O", -1.74, 0.14, -0.88], ["O", 1.5, 0.07, 1.38], ["O", -0.81, 1.31, 1.37], ["O", -0.78, -1.31, 1.39], ["Ga", -0.04, 0.02, 2.92], ["Ga", 2.54, 1.52, 0.56], ["Ga", -0.08, -2.96, 0.61], ["Ga", -2.59, 1.52, 0.56], ["O", -1.51, -2.84, -0.85], ["O", 3.21, 0.18, -0.87], ["Ga", -2.54, -1.45, -1.72], ["Ga", 2.56, -1.39, -1.77], ["O", -1.78, 2.77, -0.86], ["Ga", -0.07, 2.94, -1.73]], "+1, not settled": [["O", -1.75, 0.1, -0.9], ["O", 0.81, -1.58, -0.9], ["O", 0.99, 1.48, -0.91], ["O", 1.54, 0.03, 1.39], ["O", -0.74, -1.35, 1.4], ["O", -0.78, 1.33, 1.4], ["Ga", 0.0, 0.01, 2.89], ["Ga", 0.0, -2.94, 0.55], ["Ga", -2.54, 1.49, 0.56], ["Ga", 2.56, 1.47, 0.55], ["O", -1.49, -2.87, -0.87], ["O", -1.73, 2.74, -0.86], ["O", 3.25, 0.15, -0.87], ["Ga", -2.51, -1.48, -1.73], ["Ga", -0.01, 2.92, -1.72], ["Ga", 2.54, -1.43, -1.73]], "0, not settled": [["O", 0.81, -1.66, -0.91], ["O", -1.85, 0.14, -0.91], ["O", 1.04, 1.53, -0.91], ["O", -0.76, -1.38, 1.42], ["O", -0.81, 1.36, 1.42], ["O", 1.58, 0.03, 1.42], ["Ga", 0.0, 0.0, 2.82], ["Ga", 0.01, -2.92, 0.54], ["Ga", -2.53, 1.46, 0.54], ["Ga", 2.53, 1.47, 0.54], ["O", -1.51, -2.88, -0.87], ["Ga", -2.51, -1.46, -1.71], ["O", 3.25, 0.14, -0.87], ["O", -1.74, 2.75, -0.87], ["Ga", 2.52, -1.44, -1.72], ["Ga", -0.01, 2.91, -1.71]]}}}, "notes": {"on all the methods": ["Charges from +3 to −1 were calculated, in a supercell of 80 atoms whose images lie 10.0 Å apart. There, at one mean-value k-point, away from Γ, VASP relaxed 27 defect structures with PBEsol, and then, with r²SCAN, the best at each charge that the defect held. A relaxation stops, often at its first step in the second functional, once it is predicted to gain under 4 meV more in the first or 8 meV in the second (16 after its first step), and that gain is counted. One that runs out of steps may have up to 50 meV left. The size correction (after Kumagai and Oba) uses a static permittivity of 12.3 to 18.1 by axis.", "Only the nearest neighbours are listed, so longer bonds may be left out.", "Every value leaves out spin–orbit coupling, which in r²SCAN hardly changes the host's gap.", "The host was relaxed with its symmetry kept. On a coarser k-mesh that both codes took, VASP's gap with the supercell's PAW files differs from our DFT code's in HSE06 by −0.019 eV (−0.4%), and in DD-RSH-CAM by −0.041 eV (−0.7%). The conduction-band bottom is set by our DFT code's gap, so depths below it from VASP's cells would change by as much against VASP's own.", "DD-RSH-CAM's share of exact exchange comes from the electronic permittivity in r²SCAN, and wasn't made self-consistent. Fitted to the screening in the random-phase approximation on r²SCAN's bands, its inverse range is 1.53 Å⁻¹.", "The search can miss a lower structure. In the quickest 59 settled defects of a random sample, twelve further random starting structures at each charge that they held lowered the least energy at some Fermi level by over 0.1 eV in 8, in r²SCAN's first supercell, and by up to 1.3 eV (26% of that gap). This record's search had no such random structures.", "To scale any error here, 0.1 eV is 2.2% of this crystal's gap in HSE06. The tests and other runs of ours that the methods' notes cite mostly used earlier builds of the programs."], "on r²SCAN": ["At a charge of 0, HSE06's search found another spin lower, by up to 0.73 eV. That may not have been run or counted in r²SCAN, so its energy there may be too high, and a level wrong or missing.", "The band edges are HSE06's, by our DFT code, 4.6 eV apart, with the top placed by VASP. Aligned by the mean electrostatic potential, HSE06's valence-band top lies 0.80 eV below r²SCAN's, and its conduction-band bottom 0.29 eV above r²SCAN's, whose gap is 3.54 eV with the supercell's settings. Unless it is said below, a deep level stays put while those edges move, so its depth changes by that edge's shift.", "The defect's levels aren't settled, since at a charge of −1 a run didn't finish or didn't settle.", "The study goes on without counting those runs of the defect, so none of the numbers below is settled. That leaves no calculated state at a charge of −1, though one there may be stable. It may lie far lower, so any formation energy below may be far too high, and any charge beyond those that were calculated is a guess. As the Fermi level rises through the gap, the defect's charge goes from +3 to +2, then +1, then 0. (+3/+2) lies 2.27 eV above the valence-band top and 2.37 eV below the conduction-band bottom. (+2/+1) lies 2.76 eV above the valence-band top and 1.88 eV below the conduction-band bottom. (+1/0) lies 4.30 eV above the valence-band top and 0.34 eV below the conduction-band bottom.", "At a charge of +3, it has 6 O at 1.82 to 2.05 Å, where Ga had 6 O at 1.93 to 2.07 Å. At a charge of +2, with one unpaired electron and 82% of the atoms' spin on one Mo, it has 6 O at 1.82 to 2.07 Å, where Ga had 6 O at 1.93 to 2.07 Å. At a charge of +1, with two unpaired electrons and 90% of the atoms' spin on one Mo, it has 6 O at 1.97 to 2.08 Å, where Ga had 6 O at 1.93 to 2.07 Å. At a charge of 0, with one unpaired electron and 82% of the atoms' spin on one Mo, it has 6 O at 2.06 to 2.12 Å, where Ga had 6 O at 1.93 to 2.07 Å.", "Formation energy, not settled: −0.24 eV with the Fermi level in mid-gap (−7.15 eV at the valence-band top and 2.18 eV at the conduction-band bottom), under the conditions of growth that favour the defect most, with chemical potentials, counted from the elements at 0 K, of −0.09 eV for Mo and −0.49 eV for Ga, in equilibrium with solid Mo₃Ga from the Materials Project and solid MoO₂ from the Materials Project. Where the energy is below zero, the defect would form until it had moved the Fermi level.", "At a charge of +3 the defect can capture an electron from the conduction-band bottom, which frees 2.37 eV. Its luminescence isn't settled, since its levels aren't, so these numbers are only for information. The atoms then move, by 1.7 amu^½ Å in mass-weighted distance, and give 1.00 eV to phonons, so the emission peaks at 1.37 eV. Of that relaxation, 0.35 eV is the correction for the cell's size, mostly for the ions' polarisation beyond it. The motion and its forces are only those within the cell. By the forces that set off that motion, the phonons' mean energy is 77 meV, and so the Huang–Rhys factor is 13. That makes the band 0.65 eV wide at half its height in the cold, and 0.69 eV at 300 K. The two states' parabolas cross 0.47 eV up, which is the classical barrier to capture without light. Any error in HSE06's gap passes into these energies.", "Where Mo has a partly filled d or f shell, its levels are less sure, since r²SCAN misplaces such a shell.", "The chemical potentials rest on energies at 0 K in r²SCAN, by our DFT code, of the elements, the host and any competing phases, each relaxed within its symmetry and searched for lower magnetic states in small cells. Those phases were picked from lists of known and predicted crystals by earlier calculations and learned potentials' estimates, so one may have been missed. Unmeasured cells that seem to be only the host with a little of the guest weren't counted."], "on HSE06": ["The defect's levels aren't settled, since at a charge of −1 a run didn't finish or didn't settle. The study goes on without counting those runs of the defect, so none of the numbers below is settled. That leaves no calculated state at a charge of −1, though one there may be stable. It may lie far lower, so any formation energy below may be far too high, and any charge beyond those that were calculated is a guess.", "Our DFT code then relaxed the perfect cell and four of the defect's structures in HSE06, on the same lattice. The perfect cell's atoms hardly moved. The valence-band top and the gap of 4.64 eV are HSE06's by our DFT code for the crystal's own cell, whose atoms were relaxed likewise, but on a k-mesh and with its symmetry kept. That hardly changed the gap.", "At each structure's end our DFT code searched for a lower electronic state, with the net spin free. The atoms were held in that search, so it can miss a state that is lower only once they have moved. At a charge of 0 the state that counts is that search's, with three unpaired electrons, and lies 0.73 eV below the state with one unpaired electron from which the search began, which is part of its gain on relaxing.", "As the Fermi level rises through the gap, the defect's charge goes from +3 to +2, then +1, then 0. (+3/+2) lies 2.03 eV above the valence-band top and 2.61 eV below the conduction-band bottom. (+2/+1) lies 2.57 eV above the valence-band top and 2.07 eV below the conduction-band bottom. (+1/0) lies 3.35 eV above the valence-band top and 1.29 eV below the conduction-band bottom.", "Counting from the valence-band top, the study from r²SCAN's energies, in the same gap, has (+3/+2) at 2.27 eV; (+2/+1) at 2.76 eV; (+1/0) at 4.30 eV.", "At a charge of +3, it has 6 O at 1.79 to 2.04 Å, where Ga had 6 O at 1.93 to 2.07 Å. At a charge of +2, with one unpaired electron and 75% of the atoms' spin on one Mo, it has 6 O at 1.79 to 2.06 Å, where Ga had 6 O at 1.93 to 2.07 Å. At a charge of +1, with two unpaired electrons and 79% of the atoms' spin on one Mo, it has 6 O at 1.95 to 2.07 Å, where Ga had 6 O at 1.93 to 2.07 Å. At a charge of 0, with three unpaired electrons and 80% of the atoms' spin on one Mo, it has 6 O at 2.06 to 2.10 Å, where Ga had 6 O at 1.93 to 2.07 Å.", "The defect's own relaxation in HSE06 gained 0.06 eV at +3, 0.04 eV at +2, 0.03 eV at +1 and 0.75 eV at 0.", "At a charge of +1 the defect can capture a hole from the valence-band top, which frees 2.57 eV. Its luminescence isn't settled, since its levels aren't, so these numbers are only for information. The atoms then move, by 1.8 amu^½ Å in mass-weighted distance, and give 1.08 eV to phonons, so the emission peaks at 1.49 eV. Of that relaxation, 0.40 eV is the correction for the cell's size, mostly for the ions' polarisation beyond it. The motion and its forces are only those within the cell. By the forces that set off that motion, the phonons' mean energy is 76 meV, and so the Huang–Rhys factor is 14. That makes the band 0.67 eV wide at half its height in the cold, and 0.71 eV at 300 K. The two states' parabolas cross 0.51 eV up, which is the classical barrier to capture without light. Any error in HSE06's gap passes into these energies.", "Where Mo has a partly filled d or f shell, its levels are less sure, since its starting structures and spins come from semilocal functionals, and a hybrid too can misplace such a shell."], "on DD-RSH-CAM": ["The defect's levels aren't settled, since at a charge of −1 a run didn't finish or didn't settle. The study goes on without counting those runs of the defect, so none of the numbers below is settled. That leaves no calculated state at a charge of −1, though one there may be stable. It may lie far lower, so any formation energy below may be far too high, and any charge beyond those that were calculated is a guess.", "Our DFT code then relaxed the perfect cell and four of the defect's structures in DD-RSH-CAM, on the same lattice. The perfect cell's atoms moved by up to 0.01 Å, which gained 0.00 eV, and the defect's structures were given the same moves beforehand. The valence-band top and the gap of 5.89 eV are DD-RSH-CAM's by our DFT code for the crystal's own cell, whose atoms were relaxed likewise, but on a k-mesh and with its symmetry kept. That hardly changed the gap. DD-RSH-CAM's share of exact exchange falls from 100% at short range to 25% at long range, which is the inverse of the crystal's electronic permittivity, and is half way between at 0.3 Å.", "At each structure's end our DFT code searched for a lower electronic state, with the net spin free. The atoms were held in that search, so it can miss a state that is lower only once they have moved. At a charge of 0 the state that counts is that search's, with three unpaired electrons, and lies 0.85 eV below the state with one unpaired electron from which the search began, which is part of its gain on relaxing.", "As the Fermi level rises through the gap, the defect's charge goes from +3 to +2, then +1, then 0. (+3/+2) lies 2.64 eV above the valence-band top and 3.26 eV below the conduction-band bottom. (+2/+1) lies 3.17 eV above the valence-band top and 2.72 eV below the conduction-band bottom. (+1/0) lies 4.01 eV above the valence-band top and 1.88 eV below the conduction-band bottom.", "Counting from the valence-band top, the study from r²SCAN's energies, in HSE06's gap of 4.6 eV, has (+3/+2) at 2.27 eV; (+2/+1) at 2.76 eV; (+1/0) at 4.30 eV. That puts (+3/+2) 2.37 eV, (+2/+1) 1.88 eV and (+1/0) 0.34 eV below HSE06's conduction-band bottom.", "At a charge of +3, it has 6 O at 1.78 to 2.03 Å, where Ga had 6 O at 1.93 to 2.07 Å. At a charge of +2, with one unpaired electron and 75% of the atoms' spin on one Mo, it has 6 O at 1.79 to 2.05 Å, where Ga had 6 O at 1.93 to 2.07 Å. At a charge of +1, with two unpaired electrons and 80% of the atoms' spin on one Mo, it has 6 O at 1.96 to 2.06 Å, where Ga had 6 O at 1.93 to 2.07 Å. At a charge of 0, with three unpaired electrons and 82% of the atoms' spin on one Mo, it has 6 O at 2.07 to 2.10 Å, where Ga had 6 O at 1.93 to 2.07 Å.", "The defect's own relaxation in DD-RSH-CAM gained 0.13 eV at +3, 0.08 eV at +2, 0.04 eV at +1 and 0.88 eV at 0.", "At a charge of +1 the defect can capture a hole from the valence-band top, which frees 3.17 eV. Its luminescence isn't settled, since its levels aren't, so these numbers are only for information. The atoms then move, by 1.8 amu^½ Å in mass-weighted distance, and give 1.20 eV to phonons, so the emission peaks at 1.98 eV. Of that relaxation, 0.42 eV is the correction for the cell's size, mostly for the ions' polarisation beyond it. The motion and its forces are only those within the cell. By the forces that set off that motion, the phonons' mean energy is 77 meV, and so the Huang–Rhys factor is 15. That makes the band 0.72 eV wide at half its height in the cold, and 0.75 eV at 300 K. The two states' parabolas cross 0.82 eV up, which is the classical barrier to capture without light. Any error in DD-RSH-CAM's gap passes into these energies.", "Where Mo has a partly filled d or f shell, its levels are less sure, since its starting structures and spins come from semilocal functionals, and a hybrid too can misplace such a shell."]}, "run_times": ["HSE06 single point, with a search for lower states, in our DFT code (80 atoms): 212 s on 8 vCPUs (AMD EPYC).", "HSE06 relaxation, with a search for lower states, in our DFT code, 2 runs (80 atoms): 111 to 1,679 s each on 8 vCPUs (AMD EPYC, Intel Xeon).", "HSE06 band edges of the host in our DFT code (10 atoms): 11 s on 16 vCPUs (AMD EPYC).", "HSE06 relaxation of the host's own cell in our DFT code (10 atoms): 19 s on 8 vCPUs (AMD EPYC).", "HSE06 relaxation, with a search for lower states, in our DFT code, 4 runs (80 atoms): 14 to 31 s each on one H200.", "DD-RSH-CAM single point, with a search for lower states, in our DFT code (80 atoms): 341 s on 8 vCPUs (AMD EPYC).", "DD-RSH-CAM relaxation, with a search for lower states, in our DFT code, 2 runs (80 atoms): 235 to 2,459 s each on 8 vCPUs (AMD EPYC, Intel Xeon).", "DD-RSH-CAM band edges of the host in our DFT code (10 atoms): 16 s on 16 vCPUs (AMD EPYC).", "DD-RSH-CAM relaxation of the host's own cell in our DFT code (10 atoms): 51 s on 8 vCPUs (AMD EPYC).", "DD-RSH-CAM band edges of the host in our DFT code (10 atoms): 34 s on 8 vCPUs (AMD EPYC).", "DD-RSH-CAM relaxation, with a search for lower states, in our DFT code, 4 runs (80 atoms): 28 to 48 s each on one H200.", "HSE06 single point, with a search for lower states, in our DFT code (80 atoms): 39 s on one H200.", "DD-RSH-CAM single point, with a search for lower states, in our DFT code (80 atoms): 58 s on one H200."]}